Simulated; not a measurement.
{"formula": "In8As7P", "space_group": "F-43m", "property": "doping limits", "method": {"name": "r²SCAN+rVV10 supercells of the charged native defects, at one k-point, corrected for their size, and set against HSE06's band edges", "program": "VASP 6.6.1, with our DFT code for the band edges and the permittivity, and pydefect 0.10.1 for the correction", "known_error": "Where two crystals' limits differed by 0.75 eV or more, the one with the lower value had reached the higher measured carrier density in 26 of 26 p-type pairs, mostly against three oxides, and 36 of 47 n-type ones, and in wide gaps the limits can be too hopeful by 0.7 eV or more."}, "notes": ["A limit is the Fermi level at which the first of these native defects costs nothing, and says nothing of whether a dopant dissolves or is shallow."], "caution": "The crystal's structure or ground state is in some doubt; see the notes after the results.", "structure": {"cell": {"a": 12.114}, "sites": [["In", "16e", 0.1251, 0.1251, 0.1251], ["In", "16e", 0.6228, 0.6228, 0.6228], ["As", "4a", 0, 0, 0], ["As", "24g", 0.5004, 0.25, 0.25], ["P", "4b", 0.5, 0.5, 0.5]], "relaxed_in": "r²SCAN+rVV10", "starting_structure": "an ordered model of a disordered alloy, made by putting other elements into a structure from the Materials Project or the Crystallography Open Database and relaxing it with the learned potential PET-OMat"}, "values": {"host_band_gap_eV": 0.53, "p_type_limit_above_valence_band_eV": -0.54, "n_type_limit_below_conduction_band_eV": -1.15, "growth_for_these_limits": "the best for each doping"}, "ground_state": {"method": "r²SCAN+rVV10", "program": "our DFT code", "energy_above_hull_meV_per_atom": 2, "magnetic_order": "none"}, "notes_on_the_results": {"notes": ["The limits are from vacancies of In, As and P; interstitial In, As and P; the antisites P on In, As on In, In on P and In on As. Net charges are in brackets, with any spin. With its electrons paired, each is taken at its usual charges, or, if it has none, at growing charges of both signs, up to one that is too great for it, and beyond 4 only as far as its ions' full charges lead. Unpaired electrons are tried where one of those states has a level for them. A listed state needn't be the defect's stable one anywhere in the gap, and at a high charge may include carriers that the host traps beside it. The supercell has 64 atoms, and its images lie 12.1 Å apart. There, at one mean-value k-point, away from Γ, VASP relaxed 88 defect structures with PBEsol, and then, with r²SCAN+rVV10, each defect's best at each charge that it held. A relaxation stops, often at its first step in the second functional, once it is predicted to gain under 4 meV more in the first or 8 meV in the second, and that gain is counted. One that runs out of steps may have up to 50 meV left. The size correction (after Kumagai and Oba) uses a static permittivity of 14.5, from our DFT code's perturbation theory with r²SCAN. That functional gives this crystal a direct gap of only 0.26 eV, so the permittivity is a rough one, from a coarse k-mesh that avoids the points of high symmetry.", "Aligned by the mean electrostatic potential, HSE06's valence-band top lies 0.15 eV below r²SCAN+rVV10's, and its conduction-band bottom 0.15 eV above r²SCAN+rVV10's, whose gap is 0.23 eV with the supercell's settings. The chemical potentials are bounded by the crystal's competing phases, calculated in our DFT code with r²SCAN+rVV10 at 0 K. Any lower form of its own formula is ignored. These energies put the crystal 2 meV per atom above its competing phases of other formulas, which is within the functional's error, so it is taken as level with them, which narrows the chemical potentials' range or fixes them.", "p-type limit: −0.54 eV, counted from the valence-band top into the gap, and so inside the band. Only with the Fermi level there would interstitial In (3+) and P on In (2+) cost nothing. This is with chemical potentials, counted from the elements at 0 K, of −0.47 eV for In, −0.25 eV for As and −0.24 eV for P, in equilibrium with solid InAs from the Materials Project and solid InP from the Materials Project.", "In that growth, with the Fermi level at the valence-band top, the formation energies, in the order in which the donors would pin it, are 1.61 eV for interstitial In (3+), 1.08 eV for P on In (2+), 1.30 eV for As on In (2+), 2.05 eV for the As vacancy (3+), 2.36 eV for interstitial As (3+), 2.63 eV for interstitial P (3+), 2.04 eV for interstitial In (2+, spin 1/2), 2.29 eV for the As vacancy (2+, spin 1/2), 2.36 eV for interstitial As (2+, spin 1/2), 2.42 eV for interstitial P (2+, spin 1/2), 1.23 eV for As on In (+, spin 1/2), 1.51 eV for P on In (+, spin 1/2), 1.85 eV for the As vacancy (+), 1.98 eV for the P vacancy (+), 2.19 eV for interstitial In (+), 2.45 eV for interstitial P (+) and 2.49 eV for interstitial As (+). Where a defect costs more at a greater charge, by these energies it never takes that charge with the Fermi level in the gap. Interstitial In (3+) has 4 As at 2.66 Å and 6 In at 3.20 to 3.24 Å.", "n-type limit: −1.15 eV, counted from the conduction-band bottom into the gap, and so inside the band. Only with the Fermi level there would the In vacancy (3−) and In on P (2−) cost nothing. This is with chemical potentials, counted from the elements at 0 K, of −0.04 eV for In, −0.68 eV for As and −0.67 eV for P, in equilibrium with solid InAs from the Materials Project and solid InP from the Materials Project.", "In that growth, with the Fermi level at the conduction-band bottom, the formation energies, in the order in which the acceptors would pin it, are 3.44 eV for the In vacancy (3−), 2.29 eV for In on P (2−), 3.63 eV for the As vacancy (3−), 3.69 eV for the P vacancy (3−), 2.51 eV for In on As (2−), 5.04 eV for the P vacancy (4−, spin 1/2), 2.92 eV for the As vacancy (2−, spin 1/2), 2.95 eV for the P vacancy (2−, spin 1/2), 1.87 eV for In on P (−, spin 1/2), 1.99 eV for In on As (−, spin 1/2), 2.23 eV for the As vacancy (−), 2.48 eV for the P vacancy (−), 7.56 eV for interstitial P (3−), 3.58 eV for interstitial P (−) and 3.73 eV for interstitial As (−). Where a defect costs more at a greater charge, by these energies it never takes that charge with the Fermi level in the gap. Around the In vacancy (3−), its 4 nearest As (at first 2.62 Å away) move about 0.45 Å inwards.", "The P vacancy (3+) and the P vacancy (2+) are left out, since each doesn't hold that charge here, and takes electrons from the valence band or from distant atoms. Interstitial P (2−), interstitial As (3−) and interstitial As (2−) are left out, since each doesn't hold that charge here, and gives electrons to the conduction band or to distant atoms. Whether a defect holds a charge was tested only in PBEsol or r²SCAN, so a state that is left out might be held with the Fermi level between r²SCAN's band edge and HSE06's. Both limits lie beyond r²SCAN's own band edges, so such a state could pin the Fermi level sooner. A hole or an electron in a wide orbital that is made of a band's own states is taken to move with that band's edge from r²SCAN to HSE06. The formation energies above include that change, which is 0.15 eV for the As vacancy (2+, spin 1/2), 0.30 eV for As on In (2+) and 0.15 eV for the P vacancy (4−, spin 1/2). Far inside a band, a charge state that wasn't calculated can form first. So may one that the defect doesn't hold at the band's edge. Such a limit can therefore be too hopeful, by up to about 1 eV.", "The remaining notes are on the crystal's structure and ground state.", "In r²SCAN+rVV10, a gap as narrow as this crystal's is often half the real one, or less."]}, "run_times": {"this_property": ["Our DFT code, r²SCAN single point, 2 runs (16 atoms): 9 s (3×3×3 k-mesh) and 18 s (5×5×5 k-mesh) on 4 vCPUs (AMD EPYC).", "Our DFT code, r²SCAN single point with band energies (16 atoms, 4×4×4 k-mesh, bands at 32 k-points): 14 s on 16 vCPUs (AMD EPYC).", "Our DFT code, r²SCAN single point with band energies, 3 runs (16 atoms, 4×4×4 k-mesh): from 13 s (bands at 2 k-points) to 17 s (bands at 4 k-points) on 4 vCPUs (AMD EPYC), summing to 45 s.", "Our DFT code, HSE06 single point (16 atoms, 4×4×4 k-mesh): 1.7 min on 16 vCPUs (AMD EPYC).", "Our DFT code, HSE06 single point with band energies (16 atoms, 4×4×4 k-mesh, bands at 2 k-points): 2.8 min on 16 vCPUs (AMD EPYC).", "Our DFT code, r²SCAN DFPT permittivity and Born charges with their ground state (16 atoms, 3×3×3 k-mesh): 91 s on 16 vCPUs (AMD EPYC).", "Our DFT code, r²SCAN DFPT Γ-point phonons with their ground state (16 atoms, 3×3×3 k-mesh): 12 min on 16 vCPUs (AMD EPYC).", "pydefect, finite-size charge corrections, 122 runs: 2 to 5 s each on 4 vCPUs, summing to 4.5 min.", "Its runs, timed or not, include those on the perfect crystal, and any on an element, but not those behind its hull of competing phases."]}}